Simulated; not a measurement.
{"formula": "PtRh5Te8", "space_group": "F-43m", "property": "plasma frequency and Fermi velocity", "method": {"name": "r²SCAN", "program": "The DFT code and BoltzTraP2 26.3.1", "known_error": "In our tests on 28 metals, its plasma frequencies missed the measured ones by 13% in the median and were mostly too high, most of all in the magnets Fe and FeSn, at 1.7 and 2.6 times the measured."}, "notes": ["BoltzTraP2 interpolated the bands from 413 irreducible k-points. The sums over the Fermi surface are at 300 K, without spin–orbit coupling. The plasma frequency is Drude's, unscreened. All electrons are taken to have one mean free path λ, which isn't calculated. Correlations that make electrons heavier are left out."], "values": {"plasma_frequency_eV": 2.25, "rms_fermi_velocity_1e5_m_per_s": 2.8, "resistivity_times_mean_free_path_1e-16_ohm_m2": 32.5}, "structure": {"cell": {"a": 11.012}, "sites": [["Pt", "4a", 0, 0, 0], ["Rh", "4c", 0.25, 0.25, 0.25], ["Rh", "16e", 0.6247, 0.6247, 0.6247], ["Te", "16e", 0.383, 0.383, 0.383], ["Te", "16e", 0.8647, 0.8647, 0.8647]], "relaxed_in": "r²SCAN", "starting_structure": "a calculated one from the Alexandria database"}, "ground_state": {"method": "r²SCAN", "program": "dft", "energy_above_hull_meV_per_atom": 9, "magnetic_order": "none"}, "notes_on_the_results": {"notes": ["On their own k-mesh, these sums have 0.59 states per eV and atom at the Fermi level."]}, "run_times": {"this_property": ["r²SCAN single point with band energies, 2 runs (14 atoms, 5×5×5 k-mesh): 41 s (bands at 16 k-points) and 64 s (bands at 35 k-points) on 4 vCPUs (Intel Xeon).", "r²SCAN single point with band energies, 7 runs (14 atoms, 5×5×5 k-mesh): from 14 s (bands at 72 k-points) to 2.7 min (bands at 320 k-points) on 16 vCPUs, summing to 6.8 min.", "BoltzTraP2, band interpolation and Boltzmann transport, 5 runs (14 atoms, 6 bands): from 3 s (16 irreducible k-points) to 6 s (413 irreducible k-points) on 4 vCPUs (AMD EPYC), summing to 19 s.", "Together these used 2.0 vCPU-hours."]}}